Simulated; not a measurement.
{"formula": "CdI2", "space_group": "P3m1", "property": "one free layer's structure and bands, and the energy to peel it off the crystal", "method": {"name": "r²SCAN+rVV10, with HSE06 for the gap that is marked so", "program": "dft", "known_error": "In our tests its exfoliation energies lay within the wide scatter of measurements for three crystals and 35% under the one measurement for a fourth, the gaps of 11 monolayers were on average a fifth narrower than tunnelling spectra give on a substrate (which itself narrows them), and the ionisation energies of three dichalcogenides were within 0.15 eV of the usual values on a substrate, so that with the narrow gaps their affinities came out 0.4 to 0.6 eV too large, while wide-gap BN's ionisation energy was 1.5 eV too small. Those tests were all without HSE06."}, "notes": ["The layer's other figures leave out spin–orbit coupling.", "The shortest contact between the crystal's layers is I–I.", "The layer was relaxed with about 14 Å of vacuum between its images, keeping its symmetry, and wasn't tested for distortions or unstable vibrations. Its cell is converged to about 0.3% by its stress, with any steps made between relaxations in fixed cells.", "The space group and the ground state are the bulk crystal's, as are the sizes of the errors in the later notes, though their warnings about the method hold for the layer too.", "The remaining notes are on the crystal's structure and ground state.", "The gap of a halide in r²SCAN+rVV10 is typically 25 to 35% too narrow, by our tests.", "With spin–orbit coupling a gap in r²SCAN+rVV10 is usually too narrow, so it needn't be nearer the real one than the gap without."], "caution": "Some of these results are doubtful; see the notes after them.", "values": {"exfoliation_energy_meV_per_Å2": 12.6, "exfoliation_energy_meV_per_atom": 66, "layer_band_gap_eV": 2.92, "layer_gap_is_direct": false, "layer_least_direct_gap_eV": 3.13, "layer_valence_top_at": "a point 0.2 of the way from Γ to M", "layer_conduction_bottom_at": "M", "layer_band_gap_hse06_eV": 3.45, "layer_band_gap_with_spin_orbit_eV": 2.6, "layer_ionisation_energy_eV": 6.64, "layer_electron_affinity_eV": 3.73, "layer_magnetic_order": "none", "layer_thickness_between_outermost_nuclei_Å": 3.44, "layer_strain_when_freed_percent": 0.0, "layer_spacing_in_the_crystal_Å": 6.89, "shortest_contact_between_layers_Å": 4.24}, "structure": {"free_layer": {"layer_group_in_its_standard_setting": "p-3m1", "cell": {"a": 4.247, "b": 4.247, "gamma": 120.0}, "columns": ["element", "x", "y", "height_Å"], "atoms": [["Cd", 0.0, 0.0, 0.0], ["I", 0.6667, 0.3333, -1.72], ["I", 0.3333, 0.6667, 1.72]], "relaxed_in": "r²SCAN+rVV10"}, "bulk_crystal": {"cell": {"a": 4.247, "c": 20.684}, "sites": [["Cd", "1a", 0, 0, 0], ["Cd", "1a", 0, 0, 0.3334], ["Cd", "1b", "1/3", "2/3", 0.6666], ["I", "1a", 0, 0, 0.5835], ["I", "1b", "1/3", "2/3", 0.2503], ["I", "1b", "1/3", "2/3", 0.9169], ["I", "1c", "2/3", "1/3", 0.0832], ["I", "1c", "2/3", "1/3", 0.4165], ["I", "1c", "2/3", "1/3", 0.7498]], "relaxed_in": "r²SCAN+rVV10", "starting_structure": "a calculated one from the Materials Project"}}, "ground_state": {"method": "r²SCAN+rVV10", "program": "dft", "energy_above_hull_meV_per_atom": 0, "magnetic_order": "none"}, "notes_on_the_results": {"notes": ["Where the edges lie is less sure than the gap, since other valleys may come close.", "In HSE06, by the DFT code, at the same positions and without spin–orbit coupling, the layer's gap is 3.45 eV, indirect by 0.23 eV. The crystal's gap in HSE06 is 3.21 eV.", "In the DFT code's r²SCAN+rVV10, the layer's gap is 2.60 eV with spin–orbit coupling and 2.91 eV without."]}, "run_times": {"this_property": ["r²SCAN+rVV10 single point, 8 runs: from 4 s (3 atoms, 36 k-points, cell with vacuum) to 24 s (9 atoms, 72 k-points) on 4 vCPUs (AMD EPYC), summing to 83 s.", "r²SCAN+rVV10 single point, 2 runs (9 atoms, 72 k-points): 6 to 13 s each on 16 vCPUs (AMD EPYC).", "r²SCAN+rVV10 relaxation in a fixed cell, 3 runs (3 atoms, 36 k-points, cell with vacuum): from 7 s (3 steps) to 8 s (2 steps) on 4 vCPUs (AMD EPYC), summing to 22 s.", "r²SCAN+rVV10 single point with band energies, 6 runs (3 atoms, 36 k-points, cell with vacuum): from 6 s (bands at 12 k-points) to 13 s (bands at 43 k-points) on 4 vCPUs (AMD EPYC), summing to 58 s.", "HSE06 single point with band energies, 2 runs (36 k-points): 14 s (3 atoms, bands at 3 k-points, cell with vacuum) and 42 s (9 atoms, bands at 4 k-points) on 16 vCPUs (AMD EPYC).", "r²SCAN+rVV10+SOC single point with band energies (3 atoms, 36 k-points, bands at 11 k-points, cell with vacuum): 10 s on 4 vCPUs (AMD EPYC).", "r²SCAN+rVV10+SOC single point with band energies (3 atoms, 36 k-points, with a search for the band edges over many further k-points, cell with vacuum): 8 s on 16 vCPUs (AMD EPYC).", "Together these used 34 vCPU-minutes."]}}